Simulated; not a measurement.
{"formula": "InAl2N3", "space_group": "Cc", "property": "electric field gradients and quadrupole couplings", "method": {"name": "r²SCAN", "program": "dft", "known_error": "In our tests on 74 crystals, 83 quadrupole couplings of various elements lay typically 10% from the measured ones, and within 25% four times in five, though small ones can be far off."}, "notes": ["The gradients are for atoms at rest. Vzz is the tensor's principal value of largest size. A coupling is the size of eQVzz/h, for the isotope's tabulated quadrupole moment Q (Stone, IAEA, INDC(NDS)-0833, 2021). A site's number counts its element's sites in the structure's order.", "Spin–orbit coupling is left out, which can move the gradients at and beside In. In our tests it moved some heavy elements' by next to nothing, and Bi's in Bi₂Se₃ by over half.", "The remaining notes are on the crystal's structure and ground state.", "The gap in r²SCAN is typically 20 to 30% too narrow, by our tests."], "caution": "Some of these results are doubtful; see the notes after them.", "structure": {"cell": {"a": 5.59, "b": 9.73, "c": 5.554, "beta": 108.9}, "sites": [["In", "4a", 0, 0.0875, 0], ["Al", "4a", 0.0003, 0.4175, 0.9971], ["Al", "4a", 0.4979, 0.2444, 0.9965], ["N", "4a", 0.3524, 0.3987, 0.0962], ["N", "4a", 0.3589, 0.2309, 0.6312], ["N", "4a", 0.407, 0.0811, 0.1343]], "relaxed_in": "r²SCAN", "starting_structure": "a calculated one from the Alexandria database"}, "values": {"sites": {"In": {"Vzz_1e21_V_per_m2": 2.72, "asymmetry": 0.6, "isotope": "115In", "quadrupole_coupling_size_MHz": 50.8, "highest_NQR_line_MHz": 8.23}, "Al1": {"Vzz_1e21_V_per_m2": -0.94, "asymmetry": 0.22, "Vzz_axis": "at 45° to its shortest bond (to N)", "isotope": "27Al", "quadrupole_coupling_size_MHz": 3.32, "highest_NQR_line_MHz": 0.986}, "Al2": {"Vzz_1e21_V_per_m2": 0.69, "asymmetry": 0.94, "Vzz_axis": "at 61° to its shortest bond (to N)", "isotope": "27Al", "quadrupole_coupling_size_MHz": 2.45, "highest_NQR_line_MHz": 0.654}, "N1": {"Vzz_1e21_V_per_m2": -2.46, "asymmetry": 0.44, "isotope": "14N", "quadrupole_coupling_size_MHz": 1.21, "highest_NQR_line_MHz": 1.04}, "N2": {"Vzz_1e21_V_per_m2": 1.99, "asymmetry": 0.6, "isotope": "14N", "quadrupole_coupling_size_MHz": 0.984, "highest_NQR_line_MHz": 0.886}, "N3": {"Vzz_1e21_V_per_m2": 2.5, "asymmetry": 0.25, "isotope": "14N", "quadrupole_coupling_size_MHz": 1.23, "highest_NQR_line_MHz": 1.0}}}, "ground_state": {"method": "r²SCAN", "program": "dft", "energy_above_hull_meV_per_atom": 50, "magnetic_order": "none"}, "notes_on_the_results": {"notes": ["By Löwdin's projections, Al1's p orbital along the axis of Vzz holds 0.47 electrons, and the two across it 0.45 each on average; Al2's p orbital along the axis of Vzz holds 0.44 electrons, and the two across it 0.46 each on average. These counts move charge from anions to cations, so they compare only between sites with like neighbours, and to about 0.03 electron. In our tests an imbalance of under 0.2 electron followed the gradient poorly.", "Where the asymmetry is near 1, Vzz's sign and axis say little.", "The remaining notes are on the crystal's structure and ground state.", "Another structure of this formula, one from the Materials Project in space group Cmc2_1, lies 42 meV per atom below the crystal."]}, "run_times": {"this_property": ["r²SCAN single point with electric field gradients (12 atoms, 288 k-points): 15 s on 4 vCPUs (AMD EPYC).", "r²SCAN single point (12 atoms, 288 k-points): 25 s on 4 vCPUs (AMD EPYC).", "Together these used 2.7 vCPU-minutes."]}}